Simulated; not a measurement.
{"formula": "PtCu2Zn5", "space_group": "I4/mmm", "property": "Bader charges", "method": {"name": "r²SCAN, with Bader's analysis of the density", "program": "our DFT code", "known_error": "In our tests on over 100 crystals, our DFT code's and VASP's mean charges of an element differed by 0.01 e in the median, and by about 0.3 e at most, in perchlorates, where our DFT code's match a calculation with all the electrons."}, "notes": ["Sites are numbered by element in the order of the structure's list, and are given only where an element's atoms differ by 0.05 e or more.", "A Bader charge is not an oxidation state: in a salt it's usually smaller, and in an alloy it also counts how the atoms share the space.", "Our own script averages the atoms' charges, and gives any maximum of the density on a bond between two like atoms of a non-metal or metalloid to those atoms.", "Electrons between the atoms, as in an electride, count as an atom's unless the density has a maximum there.", "The values leave out spin–orbit coupling."], "values": {"mean_charges_e": {"Pt": -1.08, "Cu": -0.17, "Zn": 0.28}, "charges_of_unlike_sites_e": {"Zn1": 0.38, "Zn2": 0.26}, "mean_basin_volumes_Å3": {"Pt": 20.2, "Cu": 12.7, "Zn": 12.0}}, "structure": {"cell": {"a": 3.879, "c": 14.054}, "sites": [["Pt", "2a", 0, 0, 0], ["Cu", "4e", 0, 0, 0.2496], ["Zn", "2b", 0, 0, 0.5], ["Zn", "8g", 0, 0.5, 0.1321]], "relaxed_in": "r²SCAN", "starting_structure": "a calculated one from the Alexandria database"}, "ground_state": {"method": "r²SCAN", "program": "our DFT code", "energy_above_hull_meV_per_atom": 20, "magnetic_order": "none"}, "run_times": {"this_property": ["Our DFT code, r²SCAN single point with Bader charges (8 atoms, 972 k-points): 29 s on 4 vCPUs (AMD EPYC)."]}}